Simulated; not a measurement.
{"material": "amorphous SiO₂/largely crystalline HfO₂ with an oxide layer of 50% Al and 50% Po", "family": "dipole layers between amorphous silica and largely crystalline hafnia", "design": {"dopant": "Al", "codopant": "Po", "share": 50}, "added_cations_1e14_per_cm2": {"Al": 3.63, "Po": 3.63}, "method": "Learned potentials made this structure. NEP89 quenched the two films, and PET-MAD relaxed them, and then, with every mass set to 25 u, melted the middle of the stack at 5000 K, held it at 3200 K for 4.5 ps, cooled it to 1400 K in 9 ps and then to 100 K, and relaxed it. r²SCAN at 500 eV (PAW, Γ point, dipole correction) then relaxed it for up to 12 steps, towards 0.12 eV/Å. Atoms tagged 0 stayed where the potentials put them, and those tagged 2 moved as one body. The undoped stacks' and crystalline oxides' values were calculated beforehand in the DFT code, with the same PAW files. A threshold shift is the vacuum step of a blank, which is the same stack with a layer of HfO₂, less this stack's.", "check_against_measurements": "This method missed its check: for six elements, differences between mean shifts were 0.32 V off, where 0.25 was allowed and predicting no change gives 0.44. That supports a large change's direction, and not its size. The other quantities are unchecked. Measured with Al alone, in other stacks: +40 mV for each 10¹⁴/cm² (Suarez-Segovia et al., IEEE Electron Device Letters), and +0.12 V for 0.56 nm of its oxide (Zheng et al., IEEE Transactions on Electron Devices, 2022). No measured shift was compared for Po.", "limits": "There is no silicon channel, gate metal or fixed charge, and the layer was put at the interface by hand. The potentials have no explicit long-range electrostatics. PET-MAD's energies favour large dipoles more than r²SCAN's do, so it probably exaggerates differences between layers. The slab's free faces can set its gap. The melt's height is fixed by an assumed volume for each oxide, which the added thickness mostly repeats.", "note": "This is one small glass. Its step scatters from glass to glass by 0.6 to 1.2 V, depending on the layer, so only the mean of many is a prediction. A state's shares are as the DFT code divides it among the atoms, and another division would give other shares.", "zero_of_the_shifts": "The blank only adds HfO₂ to HfO₂, which should shift nothing, yet its vacuum step lies 0.26 ± 0.05 V from that of the stack with no layer, for an unknown cause. So the zero of these shifts is unsure by about that much, and those from the blank were mostly more negative than the measured ones.", "threshold_shift_of_all_cells_V": {"mean": -0.625, "standard_error": 0.078, "cells": 123, "mean_from_the_stack_with_no_layer": -0.358}, "r2SCAN": {"vacuum_step_hafnia_less_silica_eV": -0.187, "slab_gap_eV": 2.887, "highest_filled_state_shares": {"O": 0.95, "Si": 0.0, "Hf": 0.04, "Po": 0.0, "Al": 0.0}, "lowest_empty_state_shares": {"O": 0.47, "Si": 0.0, "Hf": 0.04, "Po": 0.48, "Al": 0.0}, "threshold_shift_V": -0.868, "largest_force_left_eV_per_angstrom": 0.033, "dopants": {"Al": {"effective_coordination_number": 4.01, "oxygen_bond_angstrom": 1.804, "share_of_its_oxygens_on_Si": 0.25, "share_of_its_oxygens_on_Hf": 0.69}, "Po": {"effective_coordination_number": 3.65, "oxygen_bond_angstrom": 2.085, "share_of_its_oxygens_on_Si": 0.2, "share_of_its_oxygens_on_Hf": 0.73}}, "Si_O_Si_bridges": 45, "oxygens_on_one_Si": 6, "O_O_bonds": 0}, "structure_from_the_learned_potentials": {"cell_angstrom": [10.5, 10.5, 29.0], "elements": "O Si O O O Si Si Si Si O O Si O O Si O O Si O O O Si O O O O O Si Si Si O O O O O Si O Si O Si O O O Si Si O O O Si Si O O Si O Si O O O O O O Si O O Si O O O O O O Si Hf O O Hf O Hf O Hf O O Hf O Hf O O O O O Hf Hf Hf O O Hf O O O Hf O Hf O Hf O O O O Hf Hf Hf Hf O Hf O O O Hf O O O O O Hf O Hf O O O O Hf O O O O Hf O O O O O Hf O O O O Po Po O O Po O Al O Al O O O Al O Al Po O O O O", "tags": "0001011010000111101011011110001101000101110000011001111010000110010101112222112111222211111122212211222211112211122221122121221111122111212222111111111111111111111111", "positions_angstrom": [[9.705, 2.914, 5.257], [5.353, 4.503, 6.668], [2.316, 9.972, 5.781], [5.797, 3.903, 10.604], [0.91, 6.389, 7.597], [9.613, 5.45, 11.646], [6.353, 0.877, 11.189], [0.956, 6.766, 5.998], [2.27, 8.437, 11.103], [6.154, 0.969, 7.863], [7.594, 1.298, 5.695], [10.492, 2.656, 8.407], [0.578, 3.699, 7.312], [7.779, 8.484, 10.552], [4.551, 2.873, 10.788], [1.938, 7.236, 10.072], [2.202, 9.818, 10.17], [9.18, 1.547, 6.033], [5.633, 10.372, 10.104], [6.654, 5.392, 6.288], [1.357, 2.404, 11.242], [4.656, 7.86, 13.13], [1.204, 1.643, 8.785], [0.715, 0.264, 12.792], [9.509, 6.088, 13.132], [5.175, 1.794, 11.858], [8.426, 4.306, 11.541], [7.882, 5.614, 7.294], [3.874, 9.891, 6.318], [2.011, 6.292, 8.783], [0.647, 4.876, 11.621], [6.524, 6.296, 9.973], [5.508, 2.968, 6.15], [3.741, 8.408, 11.871], [10.183, 0.298, 5.684], [0.75, 9.684, 6.247], [4.953, 0.424, 5.615], [7.914, 7.115, 9.674], [9.308, 1.839, 7.632], [1.778, 3.965, 10.877], [10.367, 0.278, 10.353], [3.344, 3.804, 11.333], [0.666, 5.363, 5.175], [6.073, 1.426, 6.297], [3.725, 6.947, 6.48], [9.153, 5.271, 6.449], [5.13, 4.514, 8.289], [1.928, 4.744, 9.415], [8.671, 2.831, 10.929], [10.303, 4.247, 5.99], [4.221, 5.457, 6.023], [9.75, 3.172, 9.737], [1.059, 0.062, 9.238], [8.881, 8.77, 13.05], [6.285, 4.802, 9.39], [3.804, 10.355, 7.882], [9.417, 2.003, 12.104], [2.442, 7.147, 5.544], [4.506, 8.368, 6.243], [0.769, 9.697, 7.88], [0.193, 8.203, 5.781], [7.547, 8.9, 12.129], [7.086, 10.442, 12.25], [7.91, 7.113, 7.944], [4.909, 0.551, 8.832], [1.16, 8.221, 12.232], [7.689, 4.542, 8.515], [4.244, 1.949, 9.462], [3.37, 6.848, 8.077], [6.276, 8.008, 12.754], [9.248, 6.407, 10.345], [0.264, 1.259, 11.627], [0.943, 6.599, 23.387], [0.934, 2.597, 21.818], [0.942, 5.122, 22.003], [4.441, 1.345, 23.399], [9.764, 3.799, 20.244], [7.96, 2.885, 19.681], [2.692, 5.448, 23.819], [1.475, 3.184, 16.218], [4.256, 6.33, 13.53], [10.149, 3.961, 15.965], [6.19, 4.008, 22.293], [6.193, 0.196, 23.825], [0.939, 1.342, 23.398], [7.939, 10.375, 22.004], [4.395, 1.361, 18.682], [7.265, 1.13, 19.384], [2.682, 8.865, 19.996], [0.908, 9.376, 18.092], [8.271, 3.199, 16.163], [2.716, 10.392, 18.492], [7.941, 6.598, 23.389], [4.437, 7.846, 21.811], [0.941, 10.377, 21.997], [10.179, 5.377, 17.742], [2.689, 2.638, 23.773], [7.936, 2.598, 21.813], [8.98, 1.381, 16.267], [0.966, 2.487, 19.675], [6.193, 7.888, 23.766], [7.94, 1.346, 23.397], [4.442, 10.373, 22.01], [2.691, 4.006, 22.297], [4.108, 6.138, 19.372], [2.573, 4.375, 14.68], [2.23, 1.015, 20.03], [3.483, 3.623, 17.041], [6.19, 9.26, 22.294], [9.69, 9.262, 22.283], [9.975, 0.367, 17.62], [2.818, 5.237, 18.33], [9.498, 7.049, 18.645], [4.441, 6.593, 23.394], [2.684, 7.891, 23.764], [9.683, 2.642, 23.775], [7.936, 7.848, 21.804], [0.639, 8.073, 19.643], [6.505, 7.138, 18.807], [9.692, 5.453, 23.817], [4.44, 5.122, 22.004], [8.361, 9.587, 18.031], [9.691, 7.893, 23.754], [4.836, 7.931, 19.571], [4.437, 2.594, 21.814], [2.689, 9.259, 22.289], [4.291, 8.826, 17.832], [2.94, 3.686, 19.948], [8.954, 6.475, 16.224], [6.245, 2.893, 16.584], [7.843, 7.711, 17.617], [9.692, 0.198, 23.815], [6.191, 5.446, 23.817], [9.551, 9.297, 20.23], [1.295, 1.468, 17.633], [5.062, 1.244, 16.755], [2.686, 0.196, 23.818], [9.739, 1.468, 19.216], [7.94, 5.125, 22.002], [0.943, 7.847, 21.8], [6.188, 2.639, 23.768], [9.689, 4.01, 22.298], [6.046, 3.539, 20.103], [4.296, 2.097, 14.988], [1.043, 3.877, 18.186], [1.381, 5.765, 16.644], [4.688, 4.063, 15.362], [2.466, 6.464, 14.934], [6.284, 9.287, 20.229], [3.865, 6.239, 16.395], [2.456, 0.199, 14.467], [8.457, 4.048, 17.96], [0.11, 9.14, 13.244], [6.018, 10.207, 16.25], [4.457, 2.65, 19.96], [6.543, 7.581, 16.023], [7.42, 4.452, 14.74], [0.989, 9.247, 14.83], [7.858, 10.029, 19.791], [1.256, 6.238, 19.134], [5.138, 8.692, 16.184], [7.872, 6.405, 14.466], [3.235, 0.15, 16.404], [7.435, 1.889, 10.477], [1.267, 1.724, 14.943], [4.292, 8.665, 14.545]]}, "structure_after_r2SCAN": {"cell_angstrom": [10.5, 10.5, 29.0], "elements": "O Si O O O Si Si Si Si O O Si O O Si O O Si O O O Si O O O O O Si Si Si O O O O O Si O Si O Si O O O Si Si O O O Si Si O O Si O Si O O O O O O Si O O Si O O O O O O Si Hf O O Hf O Hf O Hf O O Hf O Hf O O O O O Hf Hf Hf O O Hf O O O Hf O Hf O Hf O O O O Hf Hf Hf Hf O Hf O O O Hf O O O O O Hf O Hf O O O O Hf O O O O Hf O O O O O Hf O O O O Po Po O O Po O Al O Al O O O Al O Al Po O O O O", "tags": "0001011010000111101011011110001101000101110000011001111010000110010101112222112111222211111122212211222211112211122221122121221111122111212222111111111111111111111111", "positions_angstrom": [[9.705, 2.914, 5.257], [5.353, 4.503, 6.668], [2.316, 9.972, 5.781], [5.767, 3.945, 10.615], [0.91, 6.389, 7.597], [9.628, 5.487, 11.603], [6.369, 0.913, 11.153], [0.956, 6.766, 5.998], [2.221, 8.452, 11.058], [6.154, 0.969, 7.863], [7.594, 1.298, 5.695], [10.492, 2.656, 8.407], [0.578, 3.699, 7.312], [7.792, 8.527, 10.484], [4.549, 2.878, 10.78], [1.862, 7.262, 10.035], [2.121, 9.849, 10.172], [9.18, 1.547, 6.033], [5.637, 10.38, 10.102], [6.654, 5.392, 6.288], [1.314, 2.404, 11.213], [4.626, 7.884, 12.974], [1.204, 1.643, 8.785], [0.62, 0.229, 12.664], [9.516, 6.132, 13.072], [5.193, 1.808, 11.842], [8.409, 4.367, 11.487], [7.882, 5.614, 7.294], [3.874, 9.891, 6.318], [2.011, 6.292, 8.783], [0.649, 4.887, 11.59], [6.542, 6.31, 9.971], [5.508, 2.968, 6.15], [3.725, 8.441, 11.714], [10.183, 0.298, 5.684], [0.75, 9.684, 6.247], [4.953, 0.424, 5.615], [7.923, 7.136, 9.648], [9.308, 1.839, 7.632], [1.772, 3.957, 10.87], [10.262, 0.334, 10.271], [3.326, 3.768, 11.344], [0.666, 5.363, 5.175], [6.073, 1.426, 6.297], [3.725, 6.947, 6.48], [9.153, 5.271, 6.449], [5.13, 4.514, 8.289], [1.96, 4.749, 9.416], [8.644, 2.89, 10.886], [10.303, 4.247, 5.99], [4.221, 5.457, 6.023], [9.748, 3.211, 9.712], [1.001, 0.077, 9.226], [8.84, 8.753, 12.997], [6.283, 4.817, 9.39], [3.804, 10.355, 7.882], [9.368, 2.059, 12.067], [2.442, 7.147, 5.544], [4.506, 8.368, 6.243], [0.769, 9.697, 7.88], [0.193, 8.203, 5.781], [7.534, 8.94, 12.056], [7.139, 10.497, 12.199], [7.91, 7.113, 7.944], [4.909, 0.551, 8.832], [1.165, 8.212, 12.237], [7.689, 4.542, 8.515], [4.248, 1.953, 9.455], [3.37, 6.848, 8.077], [6.24, 8.067, 12.609], [9.267, 6.441, 10.302], [0.186, 1.284, 11.569], [0.84, 6.706, 23.049], [0.832, 2.703, 21.481], [0.84, 5.229, 21.665], [4.338, 1.452, 23.061], [9.673, 3.947, 19.863], [7.848, 2.955, 19.359], [2.59, 5.555, 23.481], [1.357, 3.237, 15.919], [4.248, 6.356, 13.338], [10.03, 3.98, 15.655], [6.088, 4.115, 21.955], [6.09, 0.303, 23.487], [0.836, 1.448, 23.061], [7.836, 10.482, 21.667], [4.305, 1.418, 18.41], [7.168, 1.206, 18.97], [2.586, 8.929, 19.675], [0.809, 9.421, 17.788], [8.19, 3.184, 15.855], [2.606, 10.446, 18.193], [7.838, 6.704, 23.052], [4.335, 7.952, 21.473], [0.838, 10.484, 21.659], [10.057, 5.374, 17.532], [2.587, 2.745, 23.435], [7.833, 2.705, 21.475], [8.902, 1.373, 15.961], [0.857, 2.554, 19.375], [6.091, 7.994, 23.429], [7.837, 1.453, 23.059], [4.339, 10.48, 21.672], [2.588, 4.113, 21.959], [3.971, 6.214, 19.092], [2.506, 4.41, 14.37], [2.116, 1.077, 19.701], [3.4, 3.646, 16.727], [6.088, 9.366, 21.957], [9.587, 9.369, 21.945], [9.863, 0.396, 17.369], [2.735, 5.29, 18.023], [9.377, 7.057, 18.427], [4.339, 6.699, 23.056], [2.582, 7.997, 23.426], [9.58, 2.749, 23.437], [7.834, 7.954, 21.466], [0.533, 8.122, 19.338], [6.372, 7.133, 18.543], [9.589, 5.56, 23.479], [4.337, 5.228, 21.666], [8.232, 9.602, 17.715], [9.588, 8.0, 23.416], [4.72, 7.992, 19.285], [4.335, 2.701, 21.476], [2.587, 9.366, 21.951], [4.211, 8.893, 17.533], [2.842, 3.752, 19.624], [8.854, 6.48, 16.003], [6.152, 2.968, 16.321], [7.738, 7.712, 17.4], [9.589, 0.305, 23.477], [6.088, 5.553, 23.48], [9.456, 9.4, 19.878], [1.152, 1.514, 17.282], [5.022, 1.292, 16.516], [2.584, 0.303, 23.48], [9.635, 1.54, 18.946], [7.838, 5.232, 21.664], [0.84, 7.954, 21.462], [6.085, 2.746, 23.43], [9.586, 4.117, 21.96], [5.943, 3.613, 19.752], [4.297, 2.104, 14.672], [0.973, 3.918, 17.879], [1.247, 5.747, 16.31], [4.615, 4.04, 15.078], [2.39, 6.445, 14.707], [6.175, 9.378, 19.882], [3.749, 6.276, 16.171], [2.415, 0.229, 14.258], [8.337, 4.072, 17.627], [0.059, 9.138, 13.202], [5.967, 10.27, 15.949], [4.36, 2.727, 19.648], [6.471, 7.603, 15.757], [7.327, 4.455, 14.461], [0.947, 9.338, 14.756], [7.745, 10.111, 19.464], [1.169, 6.31, 18.78], [5.099, 8.747, 15.942], [7.792, 6.398, 14.277], [3.185, 0.27, 16.147], [7.414, 1.945, 10.42], [1.319, 1.84, 14.561], [4.222, 8.714, 14.342]]}, "run_times": ["melt and quench of 2 cells with the learned potential PET-MAD, 64 runs (166 atoms): 2,505 to 5,119 s each on 4 vCPUs (AMD EPYC, Intel Xeon).", "r²SCAN relaxation, 127 runs (166 atoms): 404 to 3,787 s each on 16 vCPUs (AMD EPYC, Intel Xeon).", "HSE06 single point, 4 runs (166 atoms): 652 to 1,815 s each on 16 vCPUs (AMD EPYC, Intel Xeon)."]}